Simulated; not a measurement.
{"material": "amorphous Dy₀.₆Ga₀.₄O₁.₅ on Si", "family": "amorphous insulators on silicon, germanium and other cubic channels", "design": {"channel": "Si", "host": "Dy", "guest": "Ga", "share": 0.4, "nitrogen": 0}, "what": "one periodic stack of amorphous Dy₀.₆Ga₀.₄O₁.₅ and Si(001), with two interfaces", "formula": "Dy29Ga19O88Si88", "method": "A stack is periodic, with two abrupt interfaces on Si(001), and has no native oxide, interlayer, hydrogen or fixed charge. The insulator has just enough extra anions to take the electrons of the faces' cut bonds. The insulator was melted and quenched between the faces by the learned potential PET-MAD, with every mass set to 25 u, under restraints that keep the channel whole, its back bonds free of anions, the anions apart and the film unpolarised. Then r²SCAN relaxed it for up to about eight steps at one k-point, with the channel's inner planes held, and lined up the two sides by the potentials at their atoms. The insulator's edges are medians over 6 cells of the glass alone, which PET-MAD quenched and r²SCAN relaxed. They are from PBE0 with 1/ε∞ of exact exchange, in one snapshot of PET-MAD's zero-point and 300 K vibrations. The channel's edges are HSE06's at r²SCAN's lattice, with the valence edge raised as spin–orbit coupling raises r²SCAN's. The code is our DFT code, but for the channel's lattice and spin–orbit shift and the glass's ε∞, which are VASP's.", "check_against_measurements": {"summary": "This method failed its check, against internal photoemission from one group on 12 channels and photoemission from seven groups on silicon. Between channels, a change in the insulator's conduction edge over the channel's valence edge was 0.68 eV off (root mean square), where 0.5 was allowed and predicting no change gives 0.70. A change of insulator was 0.69 eV off for electrons, against 0.64, and 0.87 for holes, against 0.92. Without silica, both were about twice as far off as predicting no change. Against internal photoemission, the conduction edges of insulators other than silica lay 0.5 eV too low on silicon, on average, and 0.5 eV too high on germanium. Barriers for holes were 0.7 eV too high on average, and Al₂O₃'s and HfO₂'s on silicon 0.9 to 2.3 eV too high. Nine of the alloy channels weren't compared, SiGe among them. The channel's gap, which the barrier for electrons subtracts, is unchecked, as are the density, the permittivity and the bonds.", "properties": {}}, "known_limit": "Where our DFT code holds a lanthanide's 4f shell in the core, it uses pslibrary's PAW files with an added f projector. That projector was set by agreement with VASP, so a repeat in VASP isn't wholly independent.", "caveats": ["The potential feels no long-range field, and it sets where the ions near the interface end up, and so the interface's dipole. Melting eight pairs again in r²SCAN moved their mean barriers by up to 0.7 eV, and the standard errors leave that out.", "A stack has a gap if r²SCAN gives it over 0.3 eV at its one k-point. The others are averaged in, and the mean is unsound if they are the majority.", "The learned potential treated Dy as Y. DFT has Dy with its 4f shell in the core, so the edges leave out any 4f levels.", "By our own rule, a cell is partly crystallised if its cations' strongest Bragg peak is over half a perfect crystal's. Glassy ones have 0.15 to 0.4 of it, and some lie between.", "The hybrid's gaps of these glasses can miss those of real films by about 2 eV either way. Silica's is 9.9 eV against a measured 8.9 (Afanas'ev and Stesmans, 2000)."], "against_photoemission": "This very pair wasn't compared. This design may miss by another amount.", "this_stack": {"electron_barrier_ev": 1.028, "hole_barrier_ev": 3.189, "r2scan_gap_at_one_k_point_ev": 1.058}, "mean_of_all_stacks": {"electron_barrier_ev": 1.11, "hole_barrier_ev": 3.107, "percent_with_a_gap": 90.0}, "partly_crystallised": false, "strongest_bragg_peak_of_the_cations": 0.244, "mean_atom_of_the_channel_faces": {"bonds_to_insulator_anions": 2.0, "bonds_to_insulator_cations": 0.0, "bonds_along_the_face": 0.0, "share_with_under_four_bonds": 0.0}, "largest_force_left_ev_angstrom": 0.105, "quench_ps": 13.8, "structure_from_learned_potential": {"lattice_angstrom": [[10.88, 0.0, 0.0], [0.0, 10.88, 0.0], [0.0, 0.0, 31.482]], "sites_fractional": [["Si", 0.0196, 0.0244, 0.4346], ["Si", 0.2297, 0.2287, 0.4365], ["Si", 0.0189, 0.5186, 0.4387], ["Si", 0.2315, 0.7223, 0.4367], ["Si", 0.519, 0.9994, 0.4287], ["Si", 0.7223, 0.2176, 0.4351], ["Si", 0.5127, 0.5264, 0.4333], ["Si", 0.7241, 0.7343, 0.43], ["Si", 0.123, 0.3739, 0.3931], ["Si", 0.3707, 0.12, 0.3917], ["Si", 0.1248, 0.8721, 0.3938], ["Si", 0.3687, 0.6231, 0.3884], ["Si", 0.6231, 0.3742, 0.3936], ["Si", 0.8744, 0.1254, 0.3906], ["Si", 0.6274, 0.8712, 0.3834], ["Si", 0.8743, 0.6199, 0.3928], ["Si", 0.9984, 0.253, 0.3472], ["Si", 0.248, 0.9954, 0.3473], ["Si", 0.9976, 0.7499, 0.3483], ["Si", 0.2463, 0.4948, 0.3464], ["Si", 0.4971, 0.2495, 0.3482], ["Si", 0.7541, 0.002, 0.3447], ["Si", 0.4946, 0.7468, 0.3444], ["Si", 0.7499, 0.4963, 0.3479], ["Si", 0.125, 0.125, 0.3024], ["Si", 0.375, 0.375, 0.3024], ["Si", 0.125, 0.625, 0.3024], ["Si", 0.375, 0.875, 0.3024], ["Si", 0.625, 0.125, 0.3024], ["Si", 0.875, 0.375, 0.3024], ["Si", 0.625, 0.625, 0.3024], ["Si", 0.875, 0.875, 0.3024], ["Si", 0.0, 0.0, 0.2592], ["Si", 0.25, 0.25, 0.2592], ["Si", 0.0, 0.5, 0.2592], ["Si", 0.25, 0.75, 0.2592], ["Si", 0.5, 0.0, 0.2592], ["Si", 0.75, 0.25, 0.2592], ["Si", 0.5, 0.5, 0.2592], ["Si", 0.75, 0.75, 0.2592], ["Si", 0.125, 0.375, 0.216], ["Si", 0.375, 0.125, 0.216], ["Si", 0.125, 0.875, 0.216], ["Si", 0.375, 0.625, 0.216], ["Si", 0.625, 0.375, 0.216], ["Si", 0.875, 0.125, 0.216], ["Si", 0.625, 0.875, 0.216], ["Si", 0.875, 0.625, 0.216], ["Si", 0.0, 0.25, 0.1728], ["Si", 0.25, 0.0, 0.1728], ["Si", 0.0, 0.75, 0.1728], ["Si", 0.25, 0.5, 0.1728], ["Si", 0.5, 0.25, 0.1728], ["Si", 0.75, 0.0, 0.1728], ["Si", 0.5, 0.75, 0.1728], ["Si", 0.75, 0.5, 0.1728], ["Si", 0.125, 0.125, 0.1296], ["Si", 0.375, 0.375, 0.1296], ["Si", 0.125, 0.625, 0.1296], ["Si", 0.375, 0.875, 0.1296], ["Si", 0.625, 0.125, 0.1296], ["Si", 0.875, 0.375, 0.1296], ["Si", 0.625, 0.625, 0.1296], ["Si", 0.875, 0.875, 0.1296], ["Si", 0.0028, 0.9979, 0.0839], ["Si", 0.2539, 0.2469, 0.0873], ["Si", 0.9949, 0.5067, 0.0874], ["Si", 0.2475, 0.7537, 0.0859], ["Si", 0.5003, 0.0008, 0.0863], ["Si", 0.7527, 0.2494, 0.0867], ["Si", 0.5032, 0.4994, 0.0854], ["Si", 0.753, 0.7484, 0.0845], ["Si", 0.1258, 0.3781, 0.0502], ["Si", 0.3811, 0.1306, 0.042], ["Si", 0.1289, 0.8764, 0.0377], ["Si", 0.3775, 0.6301, 0.0446], ["Si", 0.6364, 0.3788, 0.0424], ["Si", 0.8825, 0.1313, 0.0422], ["Si", 0.6267, 0.8758, 0.0431], ["Si", 0.8806, 0.6297, 0.0385], ["Si", 0.998, 0.2801, 0.0027], ["Si", 0.2788, 0.9883, 0.9978], ["Si", 0.0348, 0.7217, 0.9928], ["Si", 0.2346, 0.5102, 0.0075], ["Si", 0.5292, 0.2392, 0.9996], ["Si", 0.7361, 0.0211, 0.0032], ["Si", 0.4813, 0.7722, 0.0002], ["Si", 0.7799, 0.4799, 0.9969], ["O", 0.7185, 0.177, 0.5786], ["O", 0.1172, 0.5911, 0.7205], ["Dy", 0.7684, 0.3556, 0.7906], ["Ga", 0.4654, 0.1641, 0.8384], ["O", 0.3652, 0.3373, 0.7114], ["O", 0.6041, 0.648, 0.4464], ["O", 0.1246, 0.1252, 0.4474], ["O", 0.5041, 0.9302, 0.4743], ["Ga", 0.3148, 0.7441, 0.6625], ["O", 0.1393, 0.6132, 0.9866], ["O", 0.1291, 0.1856, 0.7264], ["Ga", 0.1655, 0.427, 0.8492], ["O", 0.819, 0.9952, 0.7876], ["O", 0.6029, 0.2757, 0.6886], ["O", 0.3041, 0.7578, 0.4795], ["O", 0.6938, 0.844, 0.6354], ["O", 0.7116, 0.7174, 0.7851], ["O", 0.8683, 0.6352, 0.6479], ["O", 0.5214, 0.0442, 0.7997], ["Ga", 0.1898, 0.0228, 0.7159], ["Dy", 0.0421, 0.4022, 0.7356], ["O", 0.9856, 0.0474, 0.8748], ["Dy", 0.5551, 0.2613, 0.6136], ["O", 0.4951, 0.2826, 0.9515], ["Dy", 0.0193, 0.7417, 0.6801], ["O", 0.273, 0.8063, 0.7149], ["O", 0.7689, 0.2555, 0.919], ["Ga", 0.0925, 0.6905, 0.8921], ["O", 0.9032, 0.4952, 0.7735], ["O", 0.3877, 0.5515, 0.5629], ["O", 0.8951, 0.3833, 0.9889], ["O", 0.0125, 0.7934, 0.8512], ["Ga", 0.7621, 0.5075, 0.6572], ["Ga", 0.6001, 0.7413, 0.9028], ["O", 0.8411, 0.3538, 0.6513], ["O", 0.1001, 0.9865, 0.7714], ["O", 0.25, 0.736, 0.9033], ["O", 0.1451, 0.2649, 0.8729], ["O", 0.786, 0.0768, 0.6793], ["O", 0.8857, 0.8294, 0.7206], ["O", 0.9626, 0.7561, 0.5365], ["O", 0.5211, 0.7019, 0.9565], ["O", 0.9647, 0.862, 0.6149], ["O", 0.8235, 0.541, 0.5583], ["Dy", 0.5518, 0.5936, 0.8064], ["Dy", 0.9209, 0.0289, 0.7293], ["O", 0.1758, 0.9228, 0.5752], ["O", 0.9845, 0.1329, 0.618], ["Dy", 0.3555, 0.025, 0.5848], ["O", 0.0712, 0.9499, 0.6833], ["O", 0.5762, 0.3944, 0.7697], ["Dy", 0.7859, 0.3442, 0.5408], ["O", 0.5465, 0.8847, 0.7228], ["Ga", 0.7662, 0.241, 0.69], ["Dy", 0.3664, 0.5815, 0.9201], ["Ga", 0.1284, 0.8711, 0.8152], ["O", 0.6045, 0.6893, 0.5697], ["Dy", 0.2552, 0.2502, 0.666], ["Ga", 0.0964, 0.7723, 0.5754], ["O", 0.4981, 0.0797, 0.6369], ["Dy", 0.2827, 0.2594, 0.9264], ["O", 0.9565, 0.987, 0.479], ["Dy", 0.618, 0.0596, 0.5215], ["O", 0.1236, 0.6228, 0.4495], ["O", 0.7353, 0.4975, 0.8402], ["O", 0.4913, 0.7831, 0.8196], ["O", 0.9646, 0.4717, 0.4842], ["Dy", 0.6584, 0.4131, 0.8976], ["Dy", 0.3877, 0.8854, 0.7757], ["Ga", 0.9865, 0.3051, 0.6199], ["Dy", 0.8136, 0.7239, 0.5862], ["O", 0.2957, 0.4403, 0.9672], ["O", 0.4084, 0.1223, 0.8916], ["Dy", 0.2453, 0.5165, 0.6117], ["O", 0.5904, 0.3903, 0.5539], ["O", 0.0492, 0.5419, 0.8691], ["Ga", 0.2506, 0.6543, 0.748], ["Dy", 0.4822, 0.7428, 0.5044], ["O", 0.4975, 0.9044, 0.5555], ["Dy", 0.8826, 0.8928, 0.9041], ["O", 0.2246, 0.7448, 0.7964], ["O", 0.0039, 0.7547, 0.9422], ["O", 0.3101, 0.4375, 0.8794], ["O", 0.6881, 0.566, 0.7059], ["O", 0.7664, 0.9291, 0.5494], ["O", 0.2855, 0.2817, 0.4796], ["Dy", 0.6573, 0.8957, 0.8205], ["Ga", 0.5578, 0.8262, 0.6026], ["O", 0.3527, 0.3309, 0.6083], ["Ga", 0.5467, 0.5343, 0.582], ["O", 0.4612, 0.5009, 0.4802], ["O", 0.3591, 0.0515, 0.7203], ["Dy", 0.3995, 0.3607, 0.5271], ["O", 0.9833, 0.358, 0.5652], ["O", 0.1732, 0.7172, 0.6312], ["O", 0.4647, 0.1643, 0.549], ["O", 0.7215, 0.5202, 0.9527], ["O", 0.1159, 0.5988, 0.5645], ["O", 0.7546, 0.2404, 0.4847], ["Ga", 0.8635, 0.0835, 0.8333], ["Dy", 0.4783, 0.2224, 0.7484], ["Ga", 0.986, 0.5226, 0.5398], ["O", 0.2488, 0.0464, 0.9514], ["O", 0.0743, 0.2434, 0.9602], ["O", 0.2552, 0.9719, 0.8355], ["O", 0.7832, 0.9726, 0.9575], ["O", 0.1403, 0.3798, 0.7943], ["O", 0.6069, 0.4737, 0.6328], ["Dy", 0.8091, 0.0215, 0.613], ["O", 0.745, 0.0171, 0.8693], ["Dy", 0.6246, 0.1127, 0.9132], ["O", 0.8671, 0.257, 0.7366], ["Ga", 0.8753, 0.8721, 0.5073], ["Ga", 0.0899, 0.9946, 0.6235], ["Dy", 0.9585, 0.2357, 0.9008], ["Ga", 0.4724, 0.9747, 0.6809], ["Dy", 0.1627, 0.1739, 0.8066], ["O", 0.4207, 0.8552, 0.6382], ["O", 0.5965, 0.2545, 0.8571], ["O", 0.3799, 0.878, 0.9845], ["O", 0.1078, 0.3807, 0.6521], ["Dy", 0.5008, 0.4831, 0.7025], ["O", 0.9, 0.2455, 0.8304], ["O", 0.4114, 0.6034, 0.7538], ["O", 0.7524, 0.7584, 0.8765], ["Dy", 0.8694, 0.6335, 0.8204], ["O", 0.3493, 0.2244, 0.8026], ["O", 0.7582, 0.7959, 0.4751], ["O", 0.5338, 0.5922, 0.8818], ["Dy", 0.7075, 0.7639, 0.7113], ["O", 0.377, 0.59, 0.6594], ["O", 0.5375, 0.8995, 0.8988], ["O", 0.6235, 0.1195, 0.989], ["O", 0.2383, 0.068, 0.6407], ["Dy", 0.3384, 0.9299, 0.8978], ["O", 0.6165, 0.1089, 0.4459]]}, "structure_after_r2scan": {"lattice_angstrom": [[10.88, 0.0, 0.0], [0.0, 10.88, 0.0], [0.0, 0.0, 31.482]], "sites_fractional": [["Si", 0.0183, 0.0229, 0.4329], ["Si", 0.2278, 0.2275, 0.4341], ["Si", 0.02, 0.5194, 0.4374], ["Si", 0.2338, 0.7219, 0.4346], ["Si", 0.5193, 0.001, 0.4271], ["Si", 0.7217, 0.2188, 0.4345], ["Si", 0.5109, 0.5242, 0.4322], ["Si", 0.7222, 0.7343, 0.4291], ["Si", 0.1219, 0.3741, 0.3922], ["Si", 0.3701, 0.1196, 0.3908], ["Si", 0.1257, 0.872, 0.3931], ["Si", 0.3687, 0.6209, 0.3873], ["Si", 0.6232, 0.3739, 0.3932], ["Si", 0.8734, 0.1261, 0.3903], ["Si", 0.6275, 0.8717, 0.3826], ["Si", 0.8742, 0.6207, 0.3926], ["Si", 0.9979, 0.2527, 0.3466], ["Si", 0.2477, 0.9953, 0.3466], ["Si", 0.9979, 0.7499, 0.3479], ["Si", 0.2453, 0.494, 0.3456], ["Si", 0.4973, 0.249, 0.3476], ["Si", 0.7543, 0.0025, 0.3442], ["Si", 0.4946, 0.7461, 0.344], ["Si", 0.7499, 0.4968, 0.3475], ["Si", 0.125, 0.125, 0.3024], ["Si", 0.375, 0.375, 0.3024], ["Si", 0.125, 0.625, 0.3024], ["Si", 0.375, 0.875, 0.3024], ["Si", 0.625, 0.125, 0.3024], ["Si", 0.875, 0.375, 0.3024], ["Si", 0.625, 0.625, 0.3024], ["Si", 0.875, 0.875, 0.3024], ["Si", 0.0, 0.0, 0.2592], ["Si", 0.25, 0.25, 0.2592], ["Si", 0.0, 0.5, 0.2592], ["Si", 0.25, 0.75, 0.2592], ["Si", 0.5, 0.0, 0.2592], ["Si", 0.75, 0.25, 0.2592], ["Si", 0.5, 0.5, 0.2592], ["Si", 0.75, 0.75, 0.2592], ["Si", 0.125, 0.375, 0.216], ["Si", 0.375, 0.125, 0.216], ["Si", 0.125, 0.875, 0.216], ["Si", 0.375, 0.625, 0.216], ["Si", 0.625, 0.375, 0.216], ["Si", 0.875, 0.125, 0.216], ["Si", 0.625, 0.875, 0.216], ["Si", 0.875, 0.625, 0.216], ["Si", 0.0, 0.25, 0.1728], ["Si", 0.25, 0.0, 0.1728], ["Si", 0.0, 0.75, 0.1728], ["Si", 0.25, 0.5, 0.1728], ["Si", 0.5, 0.25, 0.1728], ["Si", 0.75, 0.0, 0.1728], ["Si", 0.5, 0.75, 0.1728], ["Si", 0.75, 0.5, 0.1728], ["Si", 0.125, 0.125, 0.1296], ["Si", 0.375, 0.375, 0.1296], ["Si", 0.125, 0.625, 0.1296], ["Si", 0.375, 0.875, 0.1296], ["Si", 0.625, 0.125, 0.1296], ["Si", 0.875, 0.375, 0.1296], ["Si", 0.625, 0.625, 0.1296], ["Si", 0.875, 0.875, 0.1296], ["Si", 0.002, 0.9976, 0.0837], ["Si", 0.2535, 0.2469, 0.0872], ["Si", 0.9943, 0.5066, 0.0875], ["Si", 0.2475, 0.7529, 0.0857], ["Si", 0.4997, 0.0015, 0.0858], ["Si", 0.7521, 0.2493, 0.0863], ["Si", 0.5035, 0.4993, 0.0852], ["Si", 0.7527, 0.7485, 0.0842], ["Si", 0.1234, 0.3767, 0.0502], ["Si", 0.3793, 0.1317, 0.0408], ["Si", 0.128, 0.8749, 0.037], ["Si", 0.3763, 0.6283, 0.0439], ["Si", 0.6353, 0.3785, 0.0416], ["Si", 0.881, 0.1303, 0.0414], ["Si", 0.6251, 0.8751, 0.0424], ["Si", 0.8795, 0.6275, 0.0379], ["Si", 0.9965, 0.2797, 0.0021], ["Si", 0.2774, 0.9872, 0.9973], ["Si", 0.0351, 0.7176, 0.9928], ["Si", 0.2325, 0.5073, 0.0073], ["Si", 0.528, 0.2405, 0.9982], ["Si", 0.7326, 0.0219, 0.0024], ["Si", 0.4781, 0.7722, 0.9997], ["Si", 0.7798, 0.4772, 0.9959], ["O", 0.707, 0.1732, 0.5786], ["O", 0.1045, 0.5874, 0.721], ["Dy", 0.7583, 0.346, 0.7938], ["Ga", 0.4575, 0.1605, 0.838], ["O", 0.3555, 0.3327, 0.7121], ["O", 0.6009, 0.6478, 0.4438], ["O", 0.1227, 0.1244, 0.4459], ["O", 0.5031, 0.9327, 0.473], ["Ga", 0.3043, 0.7403, 0.6623], ["O", 0.1403, 0.6101, 0.9839], ["O", 0.1147, 0.1826, 0.727], ["Ga", 0.1585, 0.4241, 0.85], ["O", 0.8086, 0.9913, 0.7869], ["O", 0.5904, 0.275, 0.6878], ["O", 0.3088, 0.7574, 0.477], ["O", 0.6846, 0.8413, 0.6341], ["O", 0.7033, 0.7121, 0.7851], ["O", 0.8606, 0.6309, 0.6458], ["O", 0.5115, 0.0377, 0.7999], ["Ga", 0.1773, 0.0198, 0.7179], ["Dy", 0.0297, 0.3985, 0.7376], ["O", 0.9809, 0.0396, 0.875], ["Dy", 0.5435, 0.2599, 0.6138], ["O", 0.4969, 0.2842, 0.9493], ["Dy", 0.0078, 0.7389, 0.6797], ["O", 0.2646, 0.801, 0.7149], ["O", 0.7632, 0.2528, 0.9163], ["Ga", 0.0853, 0.6875, 0.8922], ["O", 0.8903, 0.4879, 0.7756], ["O", 0.3753, 0.5435, 0.5636], ["O", 0.8945, 0.3808, 0.9856], ["O", 0.0034, 0.7889, 0.8512], ["Ga", 0.7521, 0.5065, 0.6569], ["Ga", 0.5925, 0.7356, 0.9025], ["O", 0.8272, 0.3504, 0.6497], ["O", 0.0904, 0.9827, 0.7722], ["O", 0.243, 0.7346, 0.9019], ["O", 0.1399, 0.2614, 0.8734], ["O", 0.7747, 0.0762, 0.6791], ["O", 0.8731, 0.8312, 0.7185], ["O", 0.9542, 0.7569, 0.5363], ["O", 0.5164, 0.7002, 0.9559], ["O", 0.9552, 0.8588, 0.6151], ["O", 0.815, 0.5404, 0.5556], ["Dy", 0.5419, 0.5874, 0.8066], ["Dy", 0.9099, 0.0286, 0.7289], ["O", 0.1675, 0.9192, 0.5755], ["O", 0.9743, 0.1293, 0.618], ["Dy", 0.346, 0.0246, 0.5839], ["O", 0.0628, 0.9473, 0.6836], ["O", 0.5687, 0.3899, 0.7692], ["Dy", 0.7762, 0.3406, 0.5421], ["O", 0.5333, 0.883, 0.722], ["Ga", 0.7541, 0.2403, 0.6899], ["Dy", 0.3563, 0.5807, 0.9216], ["Ga", 0.1208, 0.8674, 0.8163], ["O", 0.5933, 0.6874, 0.5687], ["Dy", 0.2425, 0.2469, 0.6669], ["Ga", 0.0869, 0.7695, 0.5755], ["O", 0.4882, 0.0756, 0.6362], ["Dy", 0.2774, 0.2555, 0.9274], ["O", 0.9534, 0.9818, 0.4766], ["Dy", 0.6107, 0.0607, 0.5213], ["O", 0.1248, 0.6238, 0.4475], ["O", 0.7232, 0.4921, 0.8413], ["O", 0.4829, 0.7771, 0.8174], ["O", 0.9673, 0.4715, 0.4829], ["Dy", 0.6449, 0.4082, 0.8993], ["Dy", 0.3774, 0.8832, 0.7757], ["Ga", 0.9757, 0.3015, 0.6202], ["Dy", 0.8042, 0.7217, 0.5849], ["O", 0.2925, 0.4337, 0.9673], ["O", 0.4044, 0.12, 0.8916], ["Dy", 0.2333, 0.5114, 0.6121], ["O", 0.5817, 0.3884, 0.5543], ["O", 0.0415, 0.5399, 0.8687], ["Ga", 0.2404, 0.6502, 0.7478], ["Dy", 0.4876, 0.747, 0.5018], ["O", 0.4921, 0.9063, 0.5549], ["Dy", 0.8748, 0.8866, 0.9045], ["O", 0.2155, 0.7426, 0.7959], ["O", 0.9979, 0.7512, 0.9424], ["O", 0.3026, 0.4375, 0.8799], ["O", 0.678, 0.5658, 0.7051], ["O", 0.7601, 0.9303, 0.5483], ["O", 0.2847, 0.2827, 0.4768], ["Dy", 0.6473, 0.8912, 0.8212], ["Ga", 0.5474, 0.8245, 0.6021], ["O", 0.3427, 0.3256, 0.6102], ["Ga", 0.5351, 0.5327, 0.5818], ["O", 0.4624, 0.4984, 0.4798], ["O", 0.3461, 0.0491, 0.7198], ["Dy", 0.3925, 0.3603, 0.5262], ["O", 0.973, 0.3558, 0.5656], ["O", 0.1627, 0.7139, 0.6313], ["O", 0.4555, 0.165, 0.5485], ["O", 0.72, 0.517, 0.9515], ["O", 0.1059, 0.5958, 0.5648], ["O", 0.7511, 0.2432, 0.4844], ["Ga", 0.8594, 0.0753, 0.833], ["Dy", 0.4703, 0.2193, 0.7484], ["Ga", 0.9782, 0.5186, 0.5391], ["O", 0.2453, 0.0449, 0.9508], ["O", 0.0729, 0.2403, 0.9595], ["O", 0.2478, 0.9682, 0.8359], ["O", 0.7771, 0.9752, 0.9559], ["O", 0.132, 0.376, 0.7951], ["O", 0.5963, 0.4735, 0.6325], ["Dy", 0.7989, 0.0182, 0.6131], ["O", 0.7404, 0.012, 0.8687], ["Dy", 0.6203, 0.1093, 0.9124], ["O", 0.8527, 0.2557, 0.7368], ["Ga", 0.8686, 0.8724, 0.5065], ["Ga", 0.0814, 0.9916, 0.6238], ["Dy", 0.9541, 0.2265, 0.9015], ["Ga", 0.458, 0.9717, 0.6803], ["Dy", 0.1512, 0.171, 0.8076], ["O", 0.4091, 0.8516, 0.637], ["O", 0.5937, 0.2485, 0.8544], ["O", 0.3788, 0.8782, 0.9822], ["O", 0.0966, 0.3772, 0.6522], ["Dy", 0.4903, 0.4794, 0.7024], ["O", 0.9045, 0.235, 0.8288], ["O", 0.4005, 0.5963, 0.7537], ["O", 0.7442, 0.7536, 0.8759], ["Dy", 0.8578, 0.6275, 0.8223], ["O", 0.3397, 0.2185, 0.8023], ["O", 0.7493, 0.7935, 0.4754], ["O", 0.5223, 0.589, 0.8814], ["Dy", 0.695, 0.7623, 0.7133], ["O", 0.365, 0.5854, 0.6594], ["O", 0.5329, 0.8951, 0.8959], ["O", 0.6205, 0.1199, 0.9873], ["O", 0.2291, 0.0671, 0.6396], ["Dy", 0.3337, 0.9276, 0.8983], ["O", 0.6161, 0.1098, 0.4448]]}, "definitions": "The barrier for holes is the channel's valence edge less the insulator's, and that for electrons is the insulator's conduction edge less the channel's. By our own rule, the glass's valence edge passes over one filled level for every 20 anions, which in oxides usually puts it 0.2 to 0.7 eV under the highest, and with nitrogen can put it further. Its conduction edge passes over up to as many empty levels that are spread over fewer than ten atoms.", "run_times": ["r²SCAN and HSE06 on the channel's crystal in our DFT code (8 atoms): 26 s on 16 vCPUs (Intel Xeon).", "melt, quench and vibrations of the glass with PET-MAD, 6 runs (105 atoms): 1,174 to 2,427 s each on 4 vCPUs (AMD EPYC, Intel Xeon).", "r²SCAN relaxation of the glass in our DFT code, 6 runs (105 atoms): 135 to 325 s each on 16 vCPUs (AMD EPYC, Intel Xeon).", "levels of the glass in our DFT code, once with HSE06 and twice with dielectric-dependent PBE0, 6 runs (105 atoms): 336 to 485 s each on 16 vCPUs (AMD EPYC, Intel Xeon).", "melt and quench of the insulator on the channel with PET-MAD, 10 runs (224 atoms): 1,111 to 2,996 s each on 16 vCPUs (AMD EPYC).", "r²SCAN relaxation of the stack in our DFT code, 10 runs (224 atoms): 106 to 343 s each on 16 vCPUs (AMD EPYC, Intel Xeon)."]}